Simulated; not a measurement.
{"formula": "SmRu2", "space_group": "P6_3/mmc", "property": "relaxed structure and formation energy", "method": {"name": "r²SCAN", "program": "our DFT code", "known_error": "On compounds of trivalent lanthanides with 4f in the core in our tests, it missed measured volumes by 1.5% and five formation enthalpies by 0.1 eV per atom on average. Its competing phases and elements may have used one too. Put on one zero, their energies agreed within 0.13 meV per atom in nine of ten, but about one magnetic run in fifty ended in another state."}, "notes": ["A learned potential took the relaxation's first steps, and DFT finished it. No distortion of lower symmetry was looked for, except any that an order of spins or orbitals brings, so the crystal may be unstable against one.", "The hull is built from a list of measured and predicted phases of these elements, in the same method. Most of those were relaxed by a learned potential and then loosely by DFT, which in a few left the potential's cell as it was.", "The states at the Fermi level are averaged over about 0.1 eV.", "A label such as Ru1 counts that element's sites, in the structure's order.", "Sm is calculated as trivalent, with its 4f electrons held in the core, so their moment and levels are left out. Its PAW file is pslibrary's, regenerated with an added f projector that was set by agreement with VASP.", "The calculation leaves out spin–orbit coupling, which is strong on Ru, and can change or remove the moments, and with them the order and any gap."], "caution": "Some of these results are doubtful; see the notes after them.", "values": {"formation_energy_eV_per_atom": -0.233, "energy_above_hull_meV_per_atom": 0, "band_gap_eV": 0.0, "states_at_fermi_level_per_eV_per_atom": 0.97, "unenhanced_sommerfeld_coefficient_mJ_per_K2_per_mol_of_atoms": 2.3, "density_g_per_cm3": 10.78, "volume_Å3_per_atom": 18.1, "magnetic_order_without_4f_moments": "antiferromagnetic", "kind_of_order_is_decided_in_this_method": false, "net_moment_without_4f_moments_μB_per_formula_unit": 0.0, "dimensions_of_bonding": 3, "is_polar": false, "nearest_neighbours_Å": {"Ru–Ru": 2.59, "Sm–Ru": 3.1}, "neighbours": {"Sm": "12 Ru (3 at 3.10, 6 at 3.11 and 3 at 3.24 Å) and 4 Sm (3 at 3.27 and 1 at 3.32 Å)", "Ru1": "6 Ru at 2.74 Å and 6 Sm at 3.10 Å [icosahedron]", "Ru2": "6 Ru (2 at 2.59, 2 at 2.67 and 2 at 2.74 Å) and 6 Sm (4 at 3.11 and 2 at 3.24 Å) [icosahedron]"}, "lowest_mixture_of_other_formulas": [{"formula": "Sm2Ru3", "space_group": "Cmce", "share_of_atoms": 0.833, "formation_energy_eV_per_atom": -0.218, "structure_is_from": "Alexandria"}, {"formula": "Ru", "share_of_atoms": 0.167}], "energy_above_that_mixture_meV_per_atom": -51}, "measured": ["Measured on SmRu2 (Fd-3m): volume 18.15 Å³/atom (diffraction).", "Measured on SmRu2 (Fd-3m): volume 18.03 Å³/atom (diffraction)."], "structure": {"cell": {"a": 5.261, "c": 9.059}, "sites": [["Sm", "4f", "1/3", "2/3", 0.0668], ["Ru", "2a", 0, 0, 0], ["Ru", "6h", 0.8306, 0.6612, 0.25]], "relaxed_in": "r²SCAN", "before_relaxation": {"source": "a calculated one from the Materials Project", "space_group": "P6_3/mmc", "cell": {"a": 5.265, "c": 9.063}, "sites": [["Sm", "4f", "1/3", "2/3", 0.0675], ["Ru", "2a", 0, 0, 0], ["Ru", "6h", 0.8306, 0.6612, 0.25]]}}, "notes_on_the_results": {"notes": ["The formation energy is relative to rhombohedral Sm (with weak antiferromagnetic 5d moments in r²SCAN; another order or stacking of that metal may lie slightly lower) and hcp Ru.", "Learned potentials relaxed some other structures of this formula and put them higher, and DFT didn't calculate them, so one may still be lower. The nearest is in space group Fd-3m, and is estimated to lie about 30 meV per atom higher.", "The relaxed crystal is itself among the listed phases, one from the Materials Project, and the Materials Project or the COD lists a sample in its space group.", "Formation energies here have false steps from one lanthanide to the next. The energy above the hull mostly cancels these steps. These calculations overstate the lanthanides' contraction. In our r²SCAN tests against measured cells, insulators' volumes were typically 2% too large with Pr or Nd and 1 to 2% too small with Dy to Tm, against 0.5% too large with Y, La or Lu.", "The magnetic order is undecided, since the lowest states are too close to rank with confidence. DFT often gives a metal weak moments, outside its 4f shells, that the real one lacks, so this one's may not be real."]}, "run_times": {"relaxation_and_ground_state": ["The learned potential PET-OMat, first guess at the structure, which DFT may not use (12 atoms): 10 s on 4 vCPUs (AMD EPYC).", "Our DFT code, r²SCAN single point, 9 runs (12 atoms): from 10 s (75 k-points, spin-polarised) to 43 s (320 k-points, spin-polarised, light settings) on 4 vCPUs, summing to 3.6 min.", "Our DFT code, r²SCAN single point, 4 runs (spin-polarised): from 16 s (12 atoms, 320 k-points, light settings) to 50 s (24 atoms, 160 k-points, light settings) on 16 vCPUs (AMD EPYC), summing to 2.1 min.", "Our DFT code, r²SCAN relaxation, 2 runs (12 atoms, 196 k-points): 13 s (5 steps) and 17 s (4 steps) on 4 vCPUs (Intel Xeon 6975P-C).", "Our DFT code, r²SCAN relaxation, 2 runs (12 atoms, 600 k-points): 15 s (5 steps) and 56 s (spin-polarised, 6 steps) on 16 vCPUs (AMD EPYC).", "Our DFT code, r²SCAN single point (12 atoms, 320 k-points, spin-polarised, light settings): 2.9 min on 16 vCPUs (AMD EPYC).", "Our DFT code, r²SCAN single point with band energies (12 atoms, 600 k-points, bands at 125 k-points, spin-polarised): 3.8 min on 4 vCPUs (Intel Xeon Platinum 8259CL).", "Together these used 2.2 vCPU-hours."]}}